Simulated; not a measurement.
{"formula": "GaTe", "space_group": "P-6m2", "property": "refractive index and optical absorption", "method": {"name": "r²SCAN+rVV10 by independent particles, moved to HSE06's gap, without excitons, local fields, phonons or spin–orbit coupling", "program": "dft", "known_error": "In our tests on 54 crystals with direct gaps over 1.2 eV, it missed the refractive index measured below the gap by 3% on average, while Abbe numbers were about a quarter too high, and absorption near the edge was often only half the measured."}, "notes": ["Local fields would lower the index and the absorption most for light polarised perpendicular to its layers. In our tests on four layered semiconductors, that index less the one within the layers was 0.2 to 0.6 too high, so a large birefringence may be half the real one, and a small one many times too small or of the wrong sign. If p, d or f levels of Te form a band edge, spin–orbit coupling mixes them, which can shrink the spread between polarisations.", "The onsets share the error of HSE06's gap. In our tests on 150 semiconductors to which it gave 1 to 4 eV, HSE06 missed the measured gap by 0.3 eV on average, and was up to about 1 eV too narrow in ionic ones.", "The remaining notes are on the crystal's structure and ground state.", "Without spin–orbit coupling, a narrow gap in r²SCAN+rVV10 of a compound of Sb, Te, Hg or Tl can be too wide as well as too narrow."], "caution": "Some of these results are doubtful; see the notes after them.", "values": {"refractive_index_at_long_wavelengths": 2.98, "electronic_permittivity": 8.88, "refractive_index_at_589_nm": 3.36, "refractive_index_at_589_nm_by_polarisation": {"across c": 3.41, "along c": 3.27}, "birefringence_at_long_wavelengths": 0.117, "birefringence_at_589_nm": 0.136, "abbe_number": null, "onset_of_direct_absorption_at_1_per_μm_eV": 1.96, "onset_above_band_gap_eV": 0.89, "onset_of_direct_absorption_at_10_per_μm_eV": 2.91, "direct_absorption_at_589_nm_per_μm": 1.2, "efficiency_of_an_ideal_solar_cell_0.5_μm_thick_by_direct_absorption_percent": 14.2}, "measured": ["Measured on GaTe (C2/m): electronic permittivity 6.2."], "structure": {"cell": {"a": 4.071, "c": 16.916}, "sites": [["Ga", "2g", 0, 0, 0.0717], ["Ga", "2h", "1/3", "2/3", 0.4283], ["Te", "2g", 0, 0, 0.354], ["Te", "2i", "2/3", "1/3", 0.1461]], "relaxed_in": "r²SCAN+rVV10", "starting_structure": "a calculated one from the Alexandria database"}, "ground_state": {"method": "r²SCAN+rVV10", "program": "dft", "energy_above_hull_meV_per_atom": 0, "magnetic_order": "none"}, "notes_on_the_results": {"notes": ["Every transition is moved up by 0.33 eV, which makes the least direct gap 1.43 eV, as in HSE06. The band gap in HSE06 is 1.08 eV, and without phonons nothing is absorbed between the two.", "The transition across r²SCAN+rVV10's least direct gap, at Γ, is allowed: its Kane energy 2|p|²/m is 2.65 eV, as a mean over polarisations (0.00 across c and 7.9 along c).", "Direct absorption that is under 1 per μm, but can still matter in a thick piece, begins at the least direct gap of 1.43 eV.", "Some polarisation reaches 1 per μm at 1.48 eV, and at 2.53 eV all of them do, a spread of 1.04 eV. By axis, it is first reached at 2.53 eV across c and 1.48 eV along c.", "Up to 8 eV, the mean ε₂, smoothed, has peaks of 23 at 4.2 eV and 10 at 6.2 eV.", "Light of 589 nm lies above the direct gap, so the index there is the real part of a complex one, which we haven't tested and which can change fast with the wavelength. The mean index rises by 0.4073 from 656 to 486 nm, for an Abbe number of 5.8, which doesn't count, since the crystal absorbs at or near those wavelengths.", "Sunlight (AM1.5G) offers 44.7 mA/cm² above the band gap of 1.08 eV, of which a film 500 nm thick on a mirror, with no reflection at its front, absorbs 20.2 by direct transitions. With only the radiative loss of a perfect absorber with that gap, a film's efficiency would be 14.2%. With so indirect a gap a real film also absorbs with a phonon's help, as silicon does, and could be far more efficient.", "Spin–orbit coupling, which is left out, narrows the least direct gap by 0.10 eV, and may move the onsets by as much."]}, "run_times": {"this_property": ["HSE06 single point with band energies (8 atoms, 98 k-points, bands at 3 k-points): 61 s on 16 vCPUs (AMD EPYC).", "r²SCAN+rVV10 single point with independent-particle optics, 2 runs (8 atoms, 243 k-points): 33 s (1 k-point for the optics, 14 empty bands) and 6.1 min (43 empty bands) on 4 vCPUs (AMD EPYC).", "Together these used 43 vCPU-minutes."]}}